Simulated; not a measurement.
{"formula": "VCo2Pt2", "space_group": "Cmcm", "property": "relaxed structure and formation energy", "method": {"name": "r²SCAN", "program": "dft", "known_error": "On magnetic metals in our tests, it missed measured formation enthalpies by 0.08 eV per atom and volumes by 2% on average. Its competing phases and elements may have used any of our builds. Put on one zero, their energies agreed within 0.13 meV per atom in nine of ten, but about one magnetic run in fifty ended in another state."}, "notes": ["A learned potential took the relaxation's first steps, and DFT finished it. No distortion of lower symmetry was looked for, except any that an order of spins or orbitals brings, so the crystal may be unstable against one.", "The values with spin–orbit coupling rest on a further run, with no atom moved and the spins started along c. All the others leave it out.", "The hull is built from a list of measured and predicted phases of these elements, in the same method. Most of those were relaxed by a learned potential and then loosely by DFT, which in a few left the potential's cell as it was.", "In our tests the cohesive energies of 22 transition metals missed by 0.4 eV per atom on average, and a compound carries its elements' errors in proportion.", "The states at the Fermi level are averaged over about 0.1 eV.", "A label such as Co1 counts that element's sites, in the structure's order.", "The formation energy is relative to bcc V, ferromagnetic fcc Co (lower in r²SCAN than its usual form) and fcc Pt.", "Our list of phases has no other structure of this formula, so none was compared.", "r²SCAN puts the magnetic metals Cr, Fe and Co too low in energy beside many of their compounds, so one that has been made can seem unstable, most of all where that element is among its competing phases. In our tests, the formation energies of CoSb, Co₂P, Zr₂Co, HfCo₂, FeGe, FeSi and Cr₃Si lay about 0.1 to 0.2 eV per atom above measured ones, but those of Pt's alloys with Cr or Fe (CrPt₃, FePt, FePt₃ and Fe₃Pt) lay about as far below.", "r²SCAN can give a metal moments that are too large, or that the real one lacks, and can choose the wrong order."], "values": {"formation_energy_eV_per_atom": -0.312, "energy_above_hull_meV_per_atom": 57, "cohesive_energy_eV_per_atom": 5.41, "band_gap_eV": 0.0, "states_at_fermi_level_per_eV_per_atom": 0.63, "unenhanced_sommerfeld_coefficient_mJ_per_K2_per_mol_of_atoms": 1.49, "density_g_per_cm3": 14.07, "volume_Å3_per_atom": 13.19, "magnetic_order": "ferrimagnetic", "kind_of_order_is_decided_in_this_method": true, "net_moment_μB_per_formula_unit": 2.25, "formation_energy_with_spin_orbit_eV_per_atom": -0.306, "band_gap_with_spin_orbit_eV": 0.0, "states_at_fermi_level_with_spin_orbit_per_eV_per_atom": 0.64, "dimensions_of_bonding": 3, "is_polar": false, "nearest_neighbours_Å": {"Co–Co": 2.55, "Co–Pt": 2.56, "V–Pt": 2.57, "Pt–Pt": 2.67}, "neighbours": {"V": "6 Pt (2 at 2.57, 2 at 2.67 and 2 at 2.69 Å) and 6 Co (2 at 2.57 and 4 at 2.67 Å) [cuboctahedron]", "Co1": "2 Co at 2.55 Å, 6 Pt (2 at 2.56, 2 at 2.69 and 2 at 2.71 Å) and 4 V at 2.67 Å [cuboctahedron]", "Co2": "4 Co (2 at 2.55 and 2 at 2.72 Å), 2 V at 2.57 Å and 6 Pt (4 at 2.67 and 2 at 2.72 Å) [cuboctahedron]", "Pt1": "4 Pt at 2.67 Å, 4 V (2 at 2.67 and 2 at 2.69 Å) and 4 Co (2 at 2.69 and 2 at 2.71 Å) [cuboctahedron]", "Pt2": "8 Co (2 at 2.56, 4 at 2.67 and 2 at 2.72 Å), 2 V at 2.57 Å and 2 Pt at 2.71 Å [cuboctahedron]"}, "shortest_distances_of_other_pairs_Å": {"V–V": 3.77}, "lowest_mixture_of_other_formulas": [{"formula": "VPt2", "space_group": "Immm", "share_of_atoms": 0.6, "formation_energy_eV_per_atom": -0.615, "structure_is_from": "the Materials Project"}, {"formula": "Co", "share_of_atoms": 0.4}], "energy_above_that_mixture_meV_per_atom": 57}, "structure": {"cell": {"a": 3.784, "b": 18.505, "c": 3.768}, "sites": [["V", "4c", 0, 0.147, 0.25], ["Co", "4c", 0, 0.3543, 0.25], ["Co", "4c", 0, 0.553, 0.25], ["Pt", "4c", 0, 0.7491, 0.25], ["Pt", "4c", 0, 0.9475, 0.25]], "relaxed_in": "r²SCAN", "before_relaxation": {"source": "a calculated one from the Alexandria database", "space_group": "Cmcm", "cell": {"a": 3.762, "b": 18.651, "c": 3.777}, "sites": [["V", "4c", 0, 0.1468, 0.25], ["Co", "4c", 0, 0.3543, 0.25], ["Co", "4c", 0, 0.5531, 0.25], ["Pt", "4c", 0, 0.7496, 0.25], ["Pt", "4c", 0, 0.9467, 0.25]]}}, "run_times": {"relaxation_and_ground_state": ["The learned potential PET-OMat, first guess at the structure, which DFT may not use (10 atoms): 14 s on 4 vCPUs (AMD EPYC).", "r²SCAN single point (10 atoms, 72 k-points, spin-polarised): 91 s on 4 vCPUs (Intel Xeon).", "r²SCAN single point, 2 runs (10 atoms, 432 k-points, spin-polarised, light settings): 30 to 46 s each on 16 vCPUs (AMD EPYC).", "r²SCAN relaxation, 2 runs (10 atoms, 280 k-points, spin-polarised, 6 steps): 19 to 39 s each on 16 vCPUs (AMD EPYC).", "r²SCAN single point (10 atoms, 432 k-points, light settings): 25 s on 4 vCPUs (Intel Xeon).", "r²SCAN single point, 46 runs (spin-polarised): from 9 s (10 atoms, 432 k-points, light settings) to 2.4 min (20 atoms, 240 k-points, light settings) on 16 vCPUs, summing to 28 min.", "r²SCAN single point with band energies (10 atoms, 720 k-points, bands at 288 k-points, spin-polarised): 21 s on 16 vCPUs (AMD EPYC).", "r²SCAN single point with density of states (10 atoms, 160 k-points, 1,280-point k-mesh for the density of states, spin-polarised): 21 s on 16 vCPUs (Intel Xeon).", "r²SCAN+SOC single point with density of states (10 atoms, 160 k-points, 1,280-point k-mesh for the density of states): 3.0 min on 16 vCPUs (Intel Xeon).", "Together these used 9.3 vCPU-hours."]}}